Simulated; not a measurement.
{"step": "MoOCl2* → MoOCl* + Cl*", "face": "β-Mo₂N(001)", "about": "Part of a network of reactions for the thermal atomic layer deposition of Mo2N on itself. The slab was cut from the crystal at rev-vdW-DF2's lattice (a = 4.244, c = 7.987 Å), and is 10.3 Å thick, with its lowest 67% of atoms held and Mo and N outermost. In rev-vdW-DF2 it had the lowest surface energy of 12 endings with the film's own formula, of 8 low-index faces that aren't polar, each in its smallest cell. In rev-vdW-DF2's tests of this slab with Cl, CO and an adatom, a finer k-mesh than the energies' moved an energy of adsorption by up to 0.03 eV (1.3%), a wider cell (where the site was the same) by 0.01 eV (0.4%), and more held layers by 0.01 eV (0.6%), where the percentages are of those energies' mean size. In rev-vdW-DF2 3.5% of the bulk crystal's phonon modes are imaginary, down to 125i cm⁻¹, so it may distort, though this slab didn't. By that functional's static energies this ending would take up more N wherever the film is stable, so a lone fragment here binds to a face that would probably be partly covered. Vibrations are taken on a rigid slab, so by the reduced mass the stretch of a bond to one of its N, other than H's, can be a quarter or more too low. The film is taken to be this form of the crystal, though it may grow in another, or be amorphous.", "method": "Plane-wave PAW DFT in our DFT code. rev-vdW-DF2 made the structures and vibrations, from starts that learned potentials proposed, and r²SCAN+rVV10, optB88-vdW and RPBE are single points on those structures. optB88-vdW is close kin to rev-vdW-DF2, so their agreement shows little, and RPBE has no dispersion, so it binds large fragments too weakly. A star marks what is adsorbed. Each fragment is alone in its cell on a clean face, where a film that grows is crowded and rough. Energies are electronic, with no zero-point energy unless they say so. The slab is Mo72N36, with its lowest 72 atoms held, in a cell of 1.08 nm² by 25 Å, with a dipole correction. Its k-mesh is 2×2 shifted for structures and 3×3 shifted for energies, which are extrapolated from a Gaussian smearing of 0.2 eV. Each energy had a search for lower electronic states. rev-vdW-DF2's also tested for a magnet, and the other methods have spin only where it found one. Wavenumbers are with the slab held still, so by the reduced mass the stretch of a bond to one of its atoms is too low, by up to about half where that atom is much the lighter. Reactants and products are each at their lowest found, and apart, from runs that aren't among those timed here. Atoms count as bonded within 1.22 times the sum of their covalent radii plus 0.1 Å, and hollows of different stacking aren't told apart.", "search": "The learned potential PET-MAD began 18 scans and 40 guesses with the bonds half made, and refined the lowest, which it also tried at 24 other places. Another learned potential climbed from 32 copies of the lowest tops. DFT tried 3 of the lowest paths, and a lower one may exist. Moves between sites and conformers are taken to be faster than the step. One calculator jumped between all these structures, which is the likely cause of any warning on its trajectory's energy.", "known_errors": ["Against 15 barriers of small molecules on Ru, Rh, Ir and NiAl, derived from measurements (three are those of functionals that match molecular beams, one of them RPBE), the mean absolute error was 0.41 eV (46% of the mean size) in rev-vdW-DF2, 0.50 (55%) in r²SCAN+rVV10, 0.35 (39%) in optB88-vdW and 0.16 (18%) in RPBE. On average rev-vdW-DF2 put the 7 from the gas 0.56 eV (77%) too low, the 5 splittings on the surface 0.29 eV (31%) too low and the 3 recombinations 0.28 eV (22%) too high. In rev-vdW-DF2, 29 differences between them of over 0.2 eV (0.87 on average) were 58% off, and 86% had the right sign. So rev-vdW-DF2 missed our pass mark (0.2 eV and 25%, with differences under 50% off and 85% right in sign). RPBE met it. Trends between faces are barely tested. No measured case had a halogen, a precursor or a large ligand, or was on Mo or a silicide.", "In all 26 whole reactions that were checked against tabulated enthalpies (of metal halides, carbonyls and RuO₄), all four methods put the way from the gaseous precursor to the film too far uphill, by a mean 1.6 to 1.9 eV a molecule (47% to 57% of the mean size). Their spread doesn't show this error, and how it's shared among the steps is unknown.", "A random 162 steps were searched again on PET-MAD alone, about three times as hard and from another seed. In rev-vdW-DF2 its top was over 0.1 eV lower (about 14% of a typical barrier) in 24, and that much higher in 11. Only 10 of the lower ones were converged saddles that lead to the products, and those were at most 0.5 eV lower.", "As a test of the program alone, VASP made r²SCAN+rVV10 single points on the same structures for 1099 steps of smaller fragments without spin. Its barriers differed from our DFT code's by a mean 0.004 eV (0.6% of their mean size), and by at most 0.03."], "outcome": "The top is a saddle that was converged on DFT's forces, with a negative curvature along its mode. DFT relaxations from its two sides gave the structures before and after it. Those could stop at 0.05 eV/Å, so either may be a shelf and no true minimum.", "top_above_the_reactants_eV": {"rev-vdW-DF2": 0.02, "r²SCAN+rVV10": 0.02, "optB88-vdW": 0.01, "RPBE": 0.01, "range": "0.01 eV, of values near zero (0.01 eV without RPBE)"}, "reaction_energy_eV": {"rev-vdW-DF2": -0.55, "r²SCAN+rVV10": -0.56, "optB88-vdW": -0.51, "RPBE": -0.49, "range": "0.07 eV, 13% of their mean size (0.05 eV without RPBE)", "signs": "agree"}, "rates": {"about": "By transition-state theory, at kT/h over the highest in free energy of the top and the two sides, with no tunnelling, diffusion or count of equivalent paths. Where two fragments meet, a constant is per site, and is to be multiplied by both coverages. The adsorbate's atoms vibrate harmonically on a rigid slab, with imaginary modes and those under 50 cm⁻¹ raised to that, which understates the entropy of what is loosely bound.", "°C": [200, 300, 400], "forward": {"rev-vdW-DF2_zero_point_change_to_the_top_eV": -0.01, "rev-vdW-DF2_prefactor_over_the_top_at_300_°C_per_s": "3.2e+12", "log10_rate_constant_per_s": {"rev-vdW-DF2": [12.3, 12.4, 12.4], "r²SCAN+rVV10": [12.3, 12.4, 12.4], "optB88-vdW": [12.4, 12.5, 12.5], "RPBE": [12.4, 12.4, 12.5], "range": [0.1, 0.1, 0.1], "range_without_RPBE": [0.1, 0.1, 0.1]}}, "backward": {"rev-vdW-DF2_zero_point_change_to_the_top_eV": -0.01, "rev-vdW-DF2_prefactor_over_the_top_at_300_°C_per_s": "2.7e+12", "log10_rate_constant_per_s": {"rev-vdW-DF2": [6.4, 7.5, 8.2], "r²SCAN+rVV10": [6.3, 7.3, 8.1], "optB88-vdW": [6.9, 7.9, 8.6], "RPBE": [7.2, 8.1, 8.7], "range": [0.9, 0.8, 0.6], "range_without_RPBE": [0.6, 0.6, 0.5]}}}, "in_rev-vdW-DF2": {"apart": {"MoOCl2*": "Mo to 4 Mo; Cl to 1 Mo (×2); O to 1 Mo", "MoOCl*": "Mo to 4 Mo; Cl to 1 Mo; O to 1 Mo", "Cl*": "Cl to 2 Mo"}, "along_the_path": {"before": {"eV_against_the_top_on_the_structures_mesh": -0.03, "parting_Mo1–Cl2_Å": 2.69, "bonded": "Mo to 4 Mo; Cl to 1 Mo (×2); O to 1 Mo"}, "top": {"eV_against_the_top_on_the_structures_mesh": 0.0, "parting_Mo1–Cl2_Å": 3.16, "bonded": "Mo to 4 Mo; Cl to 1 Mo (×2); O to 1 Mo"}, "after": {"eV_against_the_top_on_the_structures_mesh": -0.25, "parting_Mo1–Cl2_Å": 3.97, "bonded": "Mo to 4 Mo; Cl to 2 Mo; Cl to 1 Mo; O to 1 Mo"}}, "at_the_top": {"bonds_to_the_slab_Å": {"Mo1–Mo(s)": [2.46, 2.72, 2.82, 2.99], "Cl2–Mo(s)": [2.43], "Cl3–Mo(s)": [2.51], "O4–Mo(s)": [2.01]}, "own_bonds_Å": {"Mo1–Cl3": 2.41, "Mo1–O4": 1.83}, "bader_charge_e": -1.21, "bader_charges_e": {"Mo1": 0.92, "Cl2": -0.59, "Cl3": -0.58, "O4": -0.96}, "work_function_eV": {"clean": 4.15, "with_it": 4.64}, "d_band_centre_of_the_bonded_atoms_when_clean_eV": -0.3, "largest_move_of_a_slab_atom_Å": 0.22, "wavenumbers_cm-1": "50i 86 97 112 120 185 192 241 251 312 420 702", "structure_Å": "Mo1 0.00 0.00 1.58; Cl2 2.18 2.24 2.07; Cl3 -1.49 1.76 2.28; O4 1.39 -1.16 1.80; Mo(s) -1.26 -1.18 -0.18; Mo(s) 1.64 1.71 -0.24; Mo(s) -1.32 1.72 -0.23; Mo(s) 1.66 -1.24 -0.19"}}, "run_times": ["a search for a fragment's poses with the learned potential PET-MAD (112 atoms): 1,337 s on 16 vCPUs (Intel Xeon).", "a search for a step's saddles with the learned potential PET-MAD (112 atoms): 876 s on 16 vCPUs (AMD EPYC).", "rev-vdW-DF2 search for a saddle and its ends in our DFT code, with the learned potential PET-MAD choosing the steps, 2 runs (112 atoms): 420 to 3,441 s each on 16 vCPUs (AMD EPYC).", "rev-vdW-DF2 relaxation of a slab in our DFT code (108 atoms): 56 s on 16 vCPUs (AMD EPYC).", "rev-vdW-DF2 single point on a slab in our DFT code, with a search for lower electronic states, 3 runs (108 to 112 atoms): 35 to 1,007 s each on 16 vCPUs (AMD EPYC, Intel Xeon).", "r²SCAN+rVV10 single point on a slab in our DFT code, with a search for lower electronic states, 2 runs (108 to 112 atoms): 310 to 332 s each on 16 vCPUs (Intel Xeon).", "optB88-vdW single point on a slab in our DFT code, with a search for lower electronic states, 2 runs (108 to 112 atoms): 88 to 247 s each on 16 vCPUs (AMD EPYC, Intel Xeon).", "RPBE single point on a slab in our DFT code, with a search for lower electronic states, 2 runs (108 to 112 atoms): 57 to 180 s each on 16 vCPUs (AMD EPYC, Intel Xeon).", "searches for saddles and their ends with a learned potential, and not DFT (112 atoms): 30 s on one shared H100.", "rev-vdW-DF2 force constants of an adsorbate by finite differences in our DFT code (112 atoms): 879 s on 16 vCPUs (Intel Xeon)."]}